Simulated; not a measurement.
{"formula": "Cu2ZnSiS4", "space_group": "Pmn2_1", "property": "point defect", "of": {"defect": "Al on Zn's site"}, "method": {"name": "r²SCAN supercell at one k-point, searched from several starting structures in PBEsol, corrected for its size, and set against HSE06's band edges", "program": "VASP 6.6.1, with our DFT code for the band edges and the permittivity, and pydefect 0.10.1 for the correction", "known_error": "Twenty donors' levels were 0.15 eV from measured ones on average, but the seven deeper than 0.1 eV were 0.4 off and the worst 1.4; formation energies were 0.5 eV off for Schottky and Frenkel pairs, nearly all in halides, and a like calculation of neutral oxygen vacancies was 0.8 eV off."}, "notes": ["Charges from +1 to −1 were calculated, in a supercell of 64 atoms whose images lie 11.5 Å apart. There, at one mean-value k-point, away from Γ, VASP relaxed eight defect structures with PBEsol, and then, with r²SCAN, the best at each charge that the defect held. A relaxation stops, often at its first step in the second functional, once it is predicted to gain under 4 meV more in the first or 8 meV in the second, and that gain is counted. One that runs out of steps may have up to 50 meV left. The size correction (after Kumagai and Oba) uses a static permittivity of 8.2 to 9.2 by axis.", "The remaining notes are on the crystal's structure and ground state.", "r²SCAN puts Cu's and Ag's filled d levels too high, so such a compound's gap is typically 0.6 to 1.1 eV too narrow, and can close."], "caution": "Some of these results are doubtful; see the notes after them.", "structure": {"cell": {"a": 7.311, "b": 6.41, "c": 6.116}, "sites": [["Cu", "4b", 0.248, 0.1717, 0], ["Zn", "2a", 0, 0.3483, 0.4908], ["Si", "2a", 0, 0.6702, 0.9897], ["S", "2a", 0, 0.3553, 0.8738], ["S", "2a", 0, 0.6804, 0.3405], ["S", "4b", 0.2371, 0.8341, 0.8712]], "relaxed_in": "r²SCAN", "starting_structure": "a measured one from the Crystallography Open Database"}, "values": {"host_band_gap_eV": 2.67, "stable_charges": [1, 0], "further_charges_may_be_stable": true, "transition_levels": [{"charges": "+1/0", "above_valence_band_eV": null, "below_conduction_band_eV": null}], "formation_energy_with_fermi_level_at_valence_band_top_eV": {"+1": -0.38, "0": null}, "formation_energy_with_fermi_level_in_mid_gap_eV": 0.96, "growth_for_these_energies": {"favours_the_defect": "most", "chemical_potentials_from_elements_at_0_K_eV": {"Al": -1.86, "Zn": -1.08}, "in_equilibrium_with": ["solid Cu₄Si from our own calculations", "solid SiS₂ from the Materials Project", "solid Cu₅Si₂S₇ (structure by analogy)", "solid CuAlS₂ from the Materials Project"]}, "unpaired_electrons": {"+1": 0, "0": 1}}, "ground_state": {"method": "r²SCAN", "program": "our DFT code", "energy_above_hull_meV_per_atom": 0, "magnetic_order": "none"}, "notes_on_the_results": {"notes": ["Aligned by the mean electrostatic potential, HSE06's valence-band top lies 0.72 eV below r²SCAN's, and its conduction-band bottom 0.14 eV above r²SCAN's, whose gap is 1.80 eV with the supercell's settings. Unless it is said below, a deep level stays put while those edges move, so its depth changes by that edge's shift.", "It isn't known whether the defect can turn negative.", "At a charge of +1, it has 4 S at 2.26 to 2.30 Å, where Zn had 4 S at 2.32 to 2.37 Å. At a charge of 0 the defect has the localised electron. 27% of its orbital is on one Si, with 25% in all on two S nearby. The Si's 4 bonds to S, of 2.12 to 2.20 Å, lengthen by between 0.06 and 0.17 Å.", "The following capture's numbers are only for information, and aren't settled, since the energy of one of its two charges isn't. At a charge of 0 the defect can capture a hole from the valence-band top, which frees 2.19 eV. The atoms then move, by 2.6 amu^½ Å in mass-weighted distance, and give 0.61 eV to phonons, so the emission peaks at 1.58 eV. Of that relaxation, 0.06 eV is the correction for the cell's size, mostly for the ions' polarisation beyond it. The motion and its forces are only those within the cell. By the forces that set off that motion, the phonons' mean energy is 38 meV, and so the Huang–Rhys factor is 16. That makes the band 0.36 eV wide at half its height in the cold, and 0.45 eV at 300 K. The two states' parabolas cross 1.0 eV up, which is the classical barrier to capture without light. Any error in HSE06's gap passes into these energies.", "At a charge of 0 the electron is loosely trapped. In our tests such ones came out up to 1.1 eV deeper than in HSE06, so that charge's energy and levels aren't settled.", "These numbers aren't settled, and are only for information. With the Fermi level at the valence-band top, the formation energy came out at 1.81 eV at a charge of 0. A localised carrier's energy is from an orbital of the distorted cell without it, and moves with its band edge from r²SCAN to HSE06. Counted from the valence-band top, the runs put the level (+1/0) at 2.19 eV.", "With the Fermi level less than 0.38 eV above the valence-band top its energy is below zero, so it would form until it had pushed the Fermi level back.", "Only the nearest neighbours are listed, so longer bonds may be left out. HSE06 often makes so wide a gap too narrow, by a few tenths of an eV or, in the widest, by over 2 eV, so levels may lie further from one edge or both than is given, and one just inside the true gap may be missed. The edges' error also passes into the formation energies of charged states, and of those with a shallow or localised carrier.", "Another form of this crystal is 2 meV per atom lower, so this one may be unstable to a distortion that this supercell can't hold."]}, "run_times": {"this_property": ["Our DFT code, r²SCAN single point (16 atoms, 36 k-points): 14 s on 4 vCPUs (AMD EPYC).", "Our DFT code, HSE06 single point with band energies (16 atoms, 36 k-points, bands at 1 k-point): 91 s on 16 vCPUs (AMD EPYC).", "Our DFT code, r²SCAN single point with band energies (16 atoms, 64 k-points, bands at 4 k-points): 20 s on 4 vCPUs (AMD EPYC).", "Our DFT code, r²SCAN DFPT Γ-point phonons, permittivity and Born charges with their ground state (16 atoms, 54 k-points, 54-point k-mesh for the density and further k-points of its own for the field's response): 68 s on 16 vCPUs (AMD EPYC).", "pydefect, finite-size charge corrections, 10 runs: 1 to 3 s each on 4 vCPUs (AMD EPYC), summing to 20 s.", "Its runs, timed or not, include those on the perfect crystal, and any on an element, but not those behind its hull of competing phases."]}}